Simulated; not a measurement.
{"formula": "K3Cu3Nb2Se8", "space_group": "C2/c", "property": "band gap", "method": {"name": "HSE06, without phonons or spin–orbit coupling, but for the values that name the coupling", "program": "dft", "known_error": "In our tests on nine compounds of Cu with an early transition metal, HSE06 was usually too wide, by 0.3 eV on average, and in two such oxides of Ag it was within 0.25."}, "notes": ["HSE06's band edges were sought on its k-mesh, at points where the ground state's bands lie at or near their edges, and where its own levels pointed to a narrower gap. So a place that symmetry doesn't fix is usually taken from those bands, and is only rough.", "Coordinates of k are in the reciprocal axes of the conventional cell."], "structure": {"cell": {"a": 24.044, "b": 5.671, "c": 14.856, "beta": 122.11}, "sites": [["K", "4a", 0, 0, 0], ["K", "8f", 0.1861, 0.4775, 0.0885], ["Cu", "4e", 0, 0.7375, 0.25], ["Cu", "8f", 0.1236, 0.2316, 0.28], ["Nb", "8f", 0.1267, 0.2689, 0.7807], ["Se", "8f", 0.0338, 0.4886, 0.154], ["Se", "8f", 0.093, 0.0251, 0.8786], ["Se", "8f", 0.1595, 0.0152, 0.686], ["Se", "8f", 0.2163, 0.479, 0.3973]], "relaxed_in": "r²SCAN+rVV10", "starting_structure": "a calculated one from the Materials Project"}, "values": {"band_gap_eV": 2.42, "gap_type": "indirect", "valence_top_at": "zone-boundary point k = (0.5, 0.5, 0)", "conduction_bottom_at": "near k = (0.44, 0, −0.56)", "least_direct_gap_eV": 2.54, "least_direct_gap_at": "zone-boundary point k = (0.5, 0.5, 0)", "band_gap_with_spin_orbit_eV": 2.42}, "ground_state": {"method": "r²SCAN+rVV10", "program": "dft", "energy_above_hull_meV_per_atom": 0, "band_gap_eV": 1.77, "magnetic_order": "none"}, "notes_on_the_results": {"notes": ["Spin–orbit coupling doesn't change the gap in r²SCAN on this structure, and so is taken not to change HSE06's."]}, "run_times": {"this_property": ["HSE06 single point with band energies (32 atoms, 12 k-points, bands at 5 k-points): 51 s on 32 vCPUs (AMD EPYC).", "r²SCAN single point, 2 runs (32 atoms): 49 s (16 k-points) and 95 s (54 k-points) on 4 vCPUs (Intel Xeon).", "r²SCAN single point with band energies, 3 runs (32 atoms, 16 k-points): from 76 s (bands at 43 k-points) to 2.4 min (bands at 61 k-points) on 4 vCPUs, summing to 5.3 min.", "r²SCAN+SOC single point with band energies (32 atoms, 16 k-points, with a search for the band edges over many further k-points): 2.1 min on 16 vCPUs (Intel Xeon).", "Together these used 92 vCPU-minutes.", "Of these, the runs added for a study of the band edges with spin–orbit coupling (methods run: r²SCAN, r²SCAN+SOC) used 65 vCPU-minutes.", "A calculation may also rest on runs that weren't added for it."]}}